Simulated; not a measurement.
{"material": "amorphous SiO₂/largely crystalline HfO₂ with an oxide layer of 75% Ti and 25% Dy", "family": "dipole layers between amorphous silica and largely crystalline hafnia", "design": {"dopant": "Dy", "codopant": "Ti", "share": 75}, "added_cations_1e14_per_cm2": {"Dy": 1.81, "Ti": 5.44}, "method": "Learned potentials made this structure. NEP89 quenched the two films, and PET-MAD relaxed them, and then, with every mass set to 25 u, melted the middle of the stack at 5000 K, held it at 3200 K for 4.5 ps, cooled it to 1400 K in 9 ps and then to 100 K, and relaxed it. r²SCAN in our DFT code at 500 eV (PAW, Γ point, dipole correction) then relaxed it for up to 12 steps, towards 0.12 eV/Å. Atoms tagged 0 stayed where the potentials put them, and those tagged 2 moved as one body. The undoped stacks' and crystalline oxides' values were calculated beforehand in our DFT code, with the same PAW files. A threshold shift is the vacuum step of a blank, which is the same stack with a layer of HfO₂, less this stack's. The learned potential is poor for open 4f shells, so it melted Y in place of Dy, and only the DFT relaxation tells the two apart. There Dy is trivalent, with its 4f electrons held in the core, so their levels are left out of the gap.", "check_against_measurements": "This method missed its check: for six elements, differences between mean shifts were 0.32 V off, where 0.25 was allowed and predicting no change gives 0.44. That supports a large change's direction, and not its size. The other quantities are unchecked. Measured with Dy alone, in other stacks: about −0.25 V from a 1 nm cap, of which an unknown share reached the interface (Van Elshocht et al., Journal of Vacuum Science and Technology B 27, 209, 2009). Measured with Ti alone, in other stacks: about +0.25 V for 1 nm of its oxide (Maeng et al., Applied Physics Letters 96, 082905, 2010).", "limits": "There is no silicon channel, gate metal or fixed charge, and the layer was put at the interface by hand. The potentials have no explicit long-range electrostatics. PET-MAD's energies favour large dipoles more than r²SCAN's do, so it probably exaggerates differences between layers. The slab's free faces can set its gap. The melt's height is fixed by an assumed volume for each oxide, which the added thickness mostly repeats.", "note": "This is one small glass. Its step scatters from glass to glass by 0.6 to 1.2 V, depending on the layer, so only the mean of many is a prediction. A state's shares are as our DFT code divides it among the atoms, and another division would give other shares.", "caution": "Some of these results are doubtful; see the notes after them.", "zero_of_the_shifts": "The blank only adds HfO₂ to HfO₂, which should shift nothing, yet its vacuum step lies 0.26 ± 0.05 V from that of the stack with no layer, for an unknown cause. So the zero of these shifts is unsure by about that much, and those from the blank were mostly more negative than the measured ones. This layer's mean shift is negative from the blank and positive from the stack with no layer, so the calculation doesn't show which way it moves a threshold.", "threshold_shift_of_all_cells_V": {"mean": -0.011, "standard_error": 0.064, "cells": 127, "mean_from_the_stack_with_no_layer": 0.257}, "r2SCAN": {"vacuum_step_hafnia_less_silica_eV": -1.915, "slab_gap_eV": 2.809, "highest_filled_state_shares": {"O": 0.95, "Si": 0.04, "Hf": 0.0, "Dy": 0.01, "Ti": 0.0}, "lowest_empty_state_shares": {"O": 0.23, "Si": 0.01, "Hf": 0.04, "Dy": 0.0, "Ti": 0.73}, "threshold_shift_V": 0.414, "largest_force_left_eV_per_angstrom": 0.108, "dopants": {"Dy": {"effective_coordination_number": 5.25, "oxygen_bond_angstrom": 2.274, "share_of_its_oxygens_on_Si": 0.69, "share_of_its_oxygens_on_Hf": 0.54}, "Ti": {"effective_coordination_number": 4.55, "oxygen_bond_angstrom": 1.878, "share_of_its_oxygens_on_Si": 0.5, "share_of_its_oxygens_on_Hf": 0.54}}, "Si_O_Si_bridges": 38, "oxygens_on_one_Si": 20, "O_O_bonds": 0}, "structure_from_the_learned_potentials": {"cell_angstrom": [10.5, 10.5, 29.0], "elements": "O Si O O O O Si O O O Si O O O Si O O Si O Si O Si O O O Si O Si Si O Si Si O O O O Si O O O O O Si O O O O O Si Si Si Si O O O O O O O O Si O O Si Si Si O O Si O Si O O Hf O Hf Hf Hf Hf O Hf O Hf Hf O O Hf O Hf O Hf O Hf O O Hf O O O Hf O Hf O O O O O O O O O O Hf O O O O O O O O O O O Hf Hf Hf O Hf O O Hf O O O O Hf O Hf O Hf O O O O O O O O O Dy O Dy Ti O O O O O O Ti Ti Ti Ti O Ti O", "tags": "01010000100110100100010101110100001000111101111011010101101111101001001111221122122112121211222211111221222112212122211112221221111212111222212111111111111111111111111", "positions_angstrom": [[2.121, 7.28, 5.33], [6.793, 8.276, 10.008], [10.264, 1.556, 8.065], [7.958, 3.194, 12.142], [2.691, 8.242, 7.819], [8.355, 8.876, 6.884], [4.831, 10.38, 6.213], [0.05, 10.174, 6.104], [7.657, 1.375, 10.196], [6.27, 8.581, 8.452], [0.687, 0.964, 6.841], [2.742, 6.014, 11.347], [1.411, 2.188, 9.963], [10.127, 7.461, 5.701], [1.558, 7.105, 11.488], [0.096, 8.623, 8.116], [5.405, 4.219, 6.479], [6.323, 5.427, 9.946], [1.073, 3.748, 7.669], [0.381, 2.865, 8.824], [3.674, 9.359, 5.635], [0.188, 2.092, 11.081], [3.021, 3.514, 5.806], [7.78, 0.313, 12.661], [0.8, 4.905, 5.346], [2.275, 2.673, 16.528], [0.615, 2.339, 12.629], [7.111, 2.748, 10.834], [0.868, 6.426, 5.913], [7.076, 4.008, 9.821], [1.425, 3.586, 6.094], [3.498, 0.993, 8.436], [4.831, 1.484, 5.739], [4.603, 10.494, 7.806], [8.051, 9.279, 10.401], [6.742, 6.724, 6.722], [9.913, 8.779, 6.654], [4.023, 2.496, 8.038], [3.666, 1.026, 10.056], [5.629, 2.36, 11.306], [5.478, 7.308, 15.326], [7.671, 8.553, 14.163], [6.857, 8.356, 6.966], [5.392, 5.419, 11.315], [0.137, 6.507, 11.972], [9.874, 3.243, 10.095], [7.336, 6.687, 9.971], [1.055, 6.288, 7.532], [3.888, 5.009, 11.858], [4.937, 6.798, 16.721], [1.317, 7.613, 8.422], [10.306, 6.191, 13.534], [0.813, 2.128, 5.691], [1.907, 8.339, 12.52], [2.126, 0.716, 7.584], [5.377, 1.121, 14.833], [3.759, 1.147, 12.644], [6.137, 9.443, 5.97], [9.921, 0.647, 11.102], [1.373, 7.588, 9.992], [4.285, 0.296, 13.914], [3.426, 3.503, 11.49], [4.082, 5.43, 13.426], [5.452, 5.758, 7.093], [8.343, 0.211, 11.103], [3.242, 7.932, 6.301], [4.287, 6.706, 6.486], [5.747, 8.278, 11.206], [4.372, 2.923, 6.495], [5.309, 5.519, 8.699], [4.075, 1.994, 11.306], [10.348, 7.628, 14.346], [1.016, 1.783, 19.395], [7.874, 5.732, 18.22], [2.57, 3.316, 21.649], [4.32, 4.73, 22.135], [2.723, 5.404, 14.928], [9.559, 2.888, 19.454], [4.32, 9.977, 22.149], [6.074, 5.842, 21.855], [5.946, 8.181, 19.555], [9.569, 3.312, 21.653], [0.82, 4.728, 22.135], [2.809, 8.391, 19.624], [1.082, 1.646, 16.142], [2.57, 0.59, 21.853], [9.37, 8.314, 19.628], [4.319, 8.604, 23.62], [0.618, 0.174, 18.104], [7.816, 3.355, 23.608], [4.445, 0.41, 18.295], [1.952, 3.749, 17.726], [9.571, 2.062, 23.237], [2.569, 8.564, 21.665], [4.316, 3.358, 23.606], [0.821, 9.976, 22.149], [0.106, 10.326, 14.159], [7.664, 7.146, 19.756], [9.213, 2.408, 14.646], [9.073, 8.538, 15.759], [4.387, 9.759, 20.03], [7.822, 4.728, 22.138], [0.82, 6.162, 23.666], [6.015, 9.61, 18.061], [4.321, 0.919, 23.665], [6.067, 3.318, 21.651], [6.068, 8.565, 21.665], [0.933, 4.456, 19.952], [7.846, 4.427, 19.988], [0.821, 0.918, 23.667], [0.823, 3.356, 23.606], [7.827, 9.721, 19.961], [2.57, 7.309, 23.244], [4.318, 4.331, 19.961], [7.826, 6.162, 23.669], [9.57, 0.585, 21.858], [6.072, 0.59, 21.855], [9.802, 6.504, 18.876], [0.767, 9.023, 16.366], [3.771, 7.819, 17.356], [4.237, 5.328, 16.428], [9.571, 5.84, 21.851], [9.568, 8.562, 21.664], [4.32, 6.163, 23.664], [6.118, 3.162, 19.476], [7.819, 9.976, 22.151], [6.07, 2.066, 23.236], [9.354, 9.384, 17.893], [2.708, 3.134, 19.592], [4.321, 1.851, 19.679], [6.087, 1.66, 17.755], [2.571, 2.066, 23.234], [4.292, 7.21, 19.994], [2.569, 5.842, 21.85], [0.665, 9.513, 19.888], [9.491, 1.42, 17.976], [7.713, 0.384, 18.144], [7.82, 0.917, 23.67], [9.572, 7.308, 23.244], [0.82, 8.603, 23.62], [6.072, 7.311, 23.246], [2.584, 9.972, 18.161], [7.816, 8.602, 23.622], [6.532, 4.186, 17.783], [8.469, 6.961, 16.659], [1.623, 7.113, 18.675], [2.889, 10.212, 14.535], [8.864, 5.492, 13.706], [1.004, 5.205, 13.989], [7.899, 10.354, 15.947], [5.863, 7.417, 13.237], [2.888, 3.381, 15.215], [5.351, 3.17, 16.103], [1.544, 8.977, 14.192], [5.31, 9.553, 13.588], [3.542, 1.887, 17.148], [6.686, 3.916, 14.637], [6.043, 6.784, 17.924], [1.299, 5.947, 16.563], [9.604, 4.257, 17.952], [0.249, 1.594, 14.315], [1.964, 7.674, 16.827], [0.629, 5.367, 18.278], [7.019, 10.267, 14.237], [2.533, 7.512, 15.014], [8.208, 3.766, 13.825], [7.761, 1.889, 19.667]]}, "structure_after_r2SCAN": {"cell_angstrom": [10.5, 10.5, 29.0], "elements": "O Si O O O O Si O O O Si O O O Si O O Si O Si O Si O O O Si O Si Si O Si Si O O O O Si O O O O O Si O O O O O Si Si Si Si O O O O O O O O Si O O Si Si Si O O Si O Si O O Hf O Hf Hf Hf Hf O Hf O Hf Hf O O Hf O Hf O Hf O Hf O O Hf O O O Hf O Hf O O O O O O O O O O Hf O O O O O O O O O O O Hf Hf Hf O Hf O O Hf O O O O Hf O Hf O Hf O O O O O O O O O Dy O Dy Ti O O O O O O Ti Ti Ti Ti O Ti O", "tags": "01010000100110100100010101110100001000111101111011010101101111101001001111221122122112121211222211111221222112212122211112221221111212111222212111111111111111111111111", "positions_angstrom": [[2.121, 7.28, 5.33], [6.81, 8.188, 9.97], [10.264, 1.556, 8.065], [8.023, 2.976, 12.058], [2.691, 8.242, 7.819], [8.355, 8.876, 6.884], [4.831, 10.38, 6.213], [0.05, 10.174, 6.104], [7.609, 1.24, 10.106], [6.27, 8.581, 8.452], [0.687, 0.964, 6.841], [2.708, 5.847, 11.241], [1.411, 2.146, 9.937], [10.127, 7.461, 5.701], [1.531, 6.942, 11.412], [0.096, 8.623, 8.116], [5.405, 4.219, 6.479], [6.322, 5.344, 9.927], [1.073, 3.748, 7.669], [0.381, 2.865, 8.824], [3.674, 9.359, 5.635], [0.179, 2.02, 11.034], [3.021, 3.514, 5.806], [7.751, 0.155, 12.571], [0.8, 4.905, 5.346], [2.205, 2.38, 16.404], [0.632, 2.202, 12.583], [7.089, 2.604, 10.788], [0.868, 6.426, 5.913], [7.019, 3.895, 9.814], [1.425, 3.586, 6.094], [3.498, 0.993, 8.436], [4.831, 1.484, 5.739], [4.603, 10.494, 7.806], [8.098, 9.151, 10.347], [6.742, 6.724, 6.722], [9.913, 8.779, 6.654], [4.023, 2.496, 8.038], [3.663, 0.938, 10.044], [5.641, 2.216, 11.359], [5.439, 7.055, 15.197], [7.613, 8.31, 13.99], [6.857, 8.356, 6.966], [5.375, 5.33, 11.29], [0.091, 6.323, 11.812], [9.873, 3.214, 10.095], [7.35, 6.591, 9.945], [1.055, 6.288, 7.532], [3.861, 4.866, 11.778], [4.877, 6.48, 16.552], [1.317, 7.613, 8.422], [10.228, 5.978, 13.358], [0.813, 2.128, 5.691], [1.878, 8.135, 12.473], [2.126, 0.716, 7.584], [5.304, 0.866, 14.788], [3.724, 0.982, 12.618], [6.137, 9.443, 5.97], [9.897, 0.583, 11.031], [1.399, 7.568, 9.979], [4.229, 0.062, 13.848], [3.43, 3.357, 11.426], [4.016, 5.233, 13.35], [5.452, 5.758, 7.093], [8.339, 0.099, 11.019], [3.242, 7.932, 6.301], [4.287, 6.706, 6.486], [5.756, 8.19, 11.15], [4.372, 2.923, 6.495], [5.309, 5.519, 8.699], [4.083, 1.856, 11.309], [10.286, 7.395, 14.194], [0.994, 1.444, 19.198], [7.83, 5.4, 18.028], [2.531, 2.945, 21.44], [4.282, 4.359, 21.926], [2.602, 5.099, 14.787], [9.529, 2.569, 19.251], [4.281, 9.606, 21.939], [6.036, 5.471, 21.645], [5.904, 7.832, 19.349], [9.53, 2.941, 21.444], [0.781, 4.356, 21.926], [2.782, 8.03, 19.423], [1.056, 1.294, 16.063], [2.531, 0.219, 21.643], [9.327, 7.982, 19.421], [4.28, 8.232, 23.411], [0.576, -0.146, 17.905], [7.777, 2.983, 23.398], [4.4, 0.079, 18.12], [1.848, 3.478, 17.557], [9.532, 1.69, 23.027], [2.53, 8.193, 21.456], [4.278, 2.987, 23.396], [0.782, 9.604, 21.939], [0.072, 10.112, 14.013], [7.622, 6.809, 19.561], [9.237, 2.2, 14.587], [8.989, 8.238, 15.599], [4.352, 9.393, 19.816], [7.783, 4.357, 21.929], [0.781, 5.791, 23.456], [5.974, 9.284, 17.861], [4.282, 0.548, 23.456], [6.028, 2.946, 21.442], [6.029, 8.194, 21.456], [0.863, 4.096, 19.763], [7.808, 4.079, 19.786], [0.782, 0.546, 23.457], [0.784, 2.985, 23.396], [7.787, 9.373, 19.764], [2.532, 6.938, 23.035], [4.282, 3.97, 19.735], [7.787, 5.79, 23.459], [9.531, 0.214, 21.648], [6.033, 0.219, 21.645], [9.738, 6.173, 18.679], [0.716, 8.742, 16.186], [3.711, 7.483, 17.216], [4.179, 5.016, 16.242], [9.533, 5.469, 21.641], [9.53, 8.19, 21.454], [4.281, 5.792, 23.455], [6.082, 2.811, 19.281], [7.78, 9.604, 21.941], [6.032, 1.694, 23.026], [9.293, 9.056, 17.684], [2.691, 2.763, 19.378], [4.29, 1.466, 19.556], [6.025, 1.347, 17.594], [2.532, 1.695, 23.025], [4.255, 6.85, 19.805], [2.53, 5.471, 21.64], [0.616, 9.174, 19.683], [9.448, 1.093, 17.802], [7.664, 0.07, 17.973], [7.782, 0.545, 23.461], [9.533, 6.937, 23.035], [0.782, 8.232, 23.411], [6.033, 6.94, 23.036], [2.547, 9.642, 17.95], [7.777, 8.231, 23.412], [6.505, 3.852, 17.585], [8.41, 6.645, 16.461], [1.556, 6.771, 18.506], [2.842, 9.979, 14.478], [8.773, 5.309, 13.541], [0.906, 4.966, 13.805], [7.847, 10.09, 15.783], [5.814, 7.189, 13.106], [2.748, 3.062, 15.051], [5.301, 2.904, 15.955], [1.474, 8.764, 14.12], [5.244, 9.327, 13.494], [3.478, 1.693, 17.121], [6.678, 3.614, 14.5], [5.99, 6.435, 17.741], [1.232, 5.646, 16.387], [9.552, 3.932, 17.749], [0.253, 1.373, 14.21], [1.908, 7.382, 16.664], [0.583, 5.046, 18.098], [6.97, 10.027, 14.103], [2.462, 7.221, 14.885], [8.226, 3.542, 13.744], [7.726, 1.551, 19.484]]}, "notes_on_the_results": {"known_limit": "Where our DFT code holds a lanthanide's 4f shell in the core, it uses pslibrary's PAW files with an added f projector. That projector was set by agreement with VASP, so a repeat in VASP isn't wholly independent. "}, "run_times": ["melt and quench of 2 cells with the learned potential PET-MAD, 64 runs (167 atoms): 2,048 to 5,146 s each on 4 vCPUs (AMD EPYC, Intel Xeon).", "r²SCAN relaxation in our DFT code, 127 runs (167 atoms): 100 to 1,174 s each on 16 vCPUs (AMD EPYC, Intel Xeon).", "HSE06 single point in our DFT code, 4 runs (167 atoms): 507 to 1,115 s each on 16 vCPUs (AMD EPYC, Intel Xeon)."]}